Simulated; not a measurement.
{"fragment": "AlBrCl2", "formula": "AlBrCl2", "face": "γ-TiAl(110)", "about": "Part of a network of reactions for the thermal atomic layer deposition of TiAl on itself. The slab was cut from the crystal at rev-vdW-DF2's lattice (a = 2.808, c = 4.064 Å), and is 8.4 Å thick, with its lowest 57% of atoms held and Al outermost. Its indices are those of the usual four-atom cell, whose a is √2 times that one. In rev-vdW-DF2 it had the lowest surface energy, by only 1 to 3%, of 8 endings of 5 low-index faces that aren't polar, each in its smallest cell, at chemical potentials midway between those of the film's equilibria with its two neighbouring solids. In rev-vdW-DF2's tests of this slab with Cl, CO and an adatom, a finer k-mesh than the energies' moved an energy of adsorption by up to 0.02 eV (1.3%), a wider cell (where the site was the same) by 0.02 eV (1.4%), and more held layers by 0.09 eV (6.0%), where the percentages are of those energies' mean size. The film is taken to be this form of the crystal, though it may grow in another, or be amorphous. The clean slab has no moment in rev-vdW-DF2, but r²SCAN+rVV10 has a magnetic state that is 5 meV an atom lower, which isn't used.", "method": "Plane-wave PAW DFT. rev-vdW-DF2 made the structures and vibrations, from starts that learned potentials proposed, and r²SCAN+rVV10, optB88-vdW and RPBE are single points on those structures. optB88-vdW is close kin to rev-vdW-DF2, so their agreement shows little, and RPBE has no dispersion, so it binds large fragments too weakly. A star marks what is adsorbed. Each fragment is alone in its cell on a clean face, where a film that grows is crowded and rough. Energies are electronic, with no zero-point energy unless they say so. The slab is Al48Ti36, with its lowest 48 atoms held, in a cell of 1.37 nm² by 25 Å, with a dipole correction. Its k-mesh is 2×2 shifted for structures and 3×3 for energies, which are extrapolated from a Gaussian smearing of 0.2 eV. Each energy had a search for lower electronic states. rev-vdW-DF2's also tested for a magnet, and the other methods have spin only where it found one. Free molecules and solids were relaxed in rev-vdW-DF2 too, in cells and meshes of their own, and each method has one cutoff for them and the slab. Atoms count as bonded within 1.22 times the sum of their covalent radii plus 0.1 Å, and hollows of different stacking aren't told apart. Wavenumbers are with the slab held still, so by the reduced mass the stretch of a bond to one of its atoms is too low, by up to about half where that atom is much the lighter.", "search": "The learned potential PET-MAD relaxed 112 starts, which were made by docking it at random sites. It then tried 64 changes to the lowest. Another learned potential relaxed 144 more starts. DFT relaxed 5 of the proposed structures.", "known_errors": ["Against 9 binding energies of H, O and small molecules on Ru, Rh and Ir, derived from measurements, the mean absolute error was 0.33 eV (29% of the mean size) in rev-vdW-DF2, 0.49 (43%) in r²SCAN+rVV10, 0.33 (29%) in optB88-vdW and 0.29 (25%) in RPBE. In rev-vdW-DF2, all of them were too strong. RPBE's error is mostly that of NH₃ and two alkanes, which it binds too weakly or not at all. In rev-vdW-DF2, 7 differences between them of over 0.2 eV (0.61 on average) were 25% off, and 100% had the right sign. So rev-vdW-DF2 missed our pass mark (0.2 eV and 25%, with differences under 50% off and 85% right in sign). Trends between faces are barely tested. No measured case had a halogen, a precursor or a large ligand, or was on Mo or a compound.", "In all 26 whole reactions that were checked against tabulated enthalpies (of metal halides, carbonyls and RuO₄), all four methods put the way from the gaseous precursor to the film too far uphill, by a mean 1.6 to 1.9 eV a molecule (47% to 57% of the mean size). Their spread doesn't show this error, and how it's shared among the steps is unknown.", "A random 75 early fragments were searched again, about three times as hard and from another seed. In rev-vdW-DF2 that found a state over 0.1 eV lower (3% of a mean formation energy) in 6 of them, by at most 0.8 eV. The larger ones among them had had about 50 to 65 starts on PET-MAD, where later ones have 112."], "first_starts_that_became_something_else_on_PET-MAD": {"AlBrCl* + Cl*": 9, "AlCl2* + Br*": 9, "AlBr* + 2 Cl*": 1}, "adsorption_energy_eV": {"reaction": "AlBrCl2(g) → AlBrCl2*", "rev-vdW-DF2": -2.05, "r²SCAN+rVV10": -2.17, "optB88-vdW": -2.04, "RPBE": -1.23, "range": "0.94 eV, 50% of their mean size (0.13 eV without RPBE)", "signs": "agree"}, "formation_energy_eV": {"reaction": "Al(solid) + HBr(g) + 2 HCl(g) → AlBrCl2* + 1.5 H2(g)", "rev-vdW-DF2": -5.04, "r²SCAN+rVV10": -5.29, "optB88-vdW": -5.32, "RPBE": -4.13, "range": "1.19 eV, 24% of their mean size (0.28 eV without RPBE)", "signs": "agree"}, "desorption": {"about": "Whole, by detailed balance with an ideal gas, assuming that every collision sticks with no barrier, on 15 sites a nm². It may react sooner. The adsorbate's atoms vibrate harmonically on a rigid slab, with imaginary modes and those under 50 cm⁻¹ raised to that, which understates the entropy of what is loosely bound.", "°C": [200, 300, 400], "rev-vdW-DF2_zero_point_change_on_adsorbing_eV": 0.01, "free_energy_of_adsorption_at_10_Pa_eV": {"rev-vdW-DF2": [-0.72, -0.46, -0.2], "r²SCAN+rVV10": [-0.84, -0.58, -0.32], "optB88-vdW": [-0.72, -0.45, -0.19], "RPBE": [0.09, 0.35, 0.61]}, "log10_rate_constant_per_s": {"rev-vdW-DF2": [-3.9, -0.3, 2.2], "r²SCAN+rVV10": [-5.2, -1.3, 1.3], "optB88-vdW": [-3.9, -0.3, 2.2], "RPBE": [4.8, 6.9, 8.3], "range": [10.0, 8.2, 7.0], "range_without_RPBE": [1.3, 1.0, 0.9]}}, "in_rev-vdW-DF2": {"bonded": "Al to 4 Al and 1 Ti; Cl to 1 Al (×2)", "bonds_to_the_slab_Å": {"Al1–Ti(s)": [2.73], "Al1–Al(s)": [2.86, 2.86, 2.97, 2.97], "Cl3–Al(s)": [2.37], "Cl4–Al(s)": [2.37]}, "own_bonds_Å": {"Al1–Br2": 2.35, "Al1–Cl3": 2.36, "Al1–Cl4": 2.36}, "bader_charge_e": -1.24, "bader_charges_e": {"Al1": 1.27, "Br2": -0.77, "Cl3": -0.87, "Cl4": -0.87}, "work_function_eV": {"clean": 4.29, "with_it": 4.93}, "d_band_centre_of_the_bonded_atoms_when_clean_eV": 1.13, "largest_move_of_a_slab_atom_Å": 0.17, "wavenumbers_cm-1": "17 44 63 70 115 132 156 178 184 305 310 354", "poses_and_their_eV_above_it_on_the_structures_mesh": [["Al to 4 Al and 1 Ti; Cl to 1 Al (×2)", 0.0], ["Al to 4 Al and 1 Ti; Br to 1 Al; Cl to 1 Al (×2)", 0.0], ["Al to 4 Al and 1 Ti; Br to 1 Al; Cl to 1 Al", 0.02]], "structure_Å": "Al1 0.00 0.00 1.52; Br2 0.02 1.85 2.96; Cl3 -1.74 -1.26 2.49; Cl4 1.73 -1.28 2.48; Ti(s) 0.00 0.05 -1.22; Al(s) 2.11 -1.36 0.15; Al(s) -2.11 -1.36 0.15; Al(s) 2.06 1.48 -0.02; Al(s) -2.07 1.48 -0.02"}, "run_times": ["a search for a fragment's poses with the learned potential PET-MAD (88 atoms): 291 s on 16 vCPUs (AMD EPYC).", "relaxations with a learned potential, and not DFT (88 atoms): 14 s on one shared H100.", "rev-vdW-DF2 relaxation of a slab, 6 runs (84 to 88 atoms): 24 to 128 s each on 16 vCPUs (AMD EPYC, Intel Xeon).", "rev-vdW-DF2 single point on a slab, with a search for lower electronic states, 4 runs (84 to 88 atoms): 22 to 1,134 s each on 16 vCPUs (AMD EPYC, Intel Xeon).", "r²SCAN+rVV10 single point on a slab, with a search for lower electronic states, 2 runs (84 to 88 atoms): 85 to 150 s each on 16 vCPUs (AMD EPYC).", "optB88-vdW single point on a slab, with a search for lower electronic states, 2 runs (84 to 88 atoms): 35 to 173 s each on 16 vCPUs (AMD EPYC, Intel Xeon).", "RPBE single point on a slab, with a search for lower electronic states, 2 runs (84 to 88 atoms): 26 to 28 s each on 16 vCPUs (AMD EPYC).", "rev-vdW-DF2 force constants of an adsorbate by finite differences in the DFT code (88 atoms): 325 s on 16 vCPUs (AMD EPYC)."]}